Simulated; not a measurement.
{"material": "amorphous Al₇₇B₂₃ oxide", "family": "silicate glasses and oxynitrides", "design": {"base": "Al", "second": "B", "second_percent": 23, "third": null, "third_percent": 0, "fourth": null, "fourth_percent": 0, "nitrogen": 0}, "nominal_atomic_percent": {"Al": 30.8, "B": 9.2, "O": 60.0}, "method": "One cell of this glass, which learned potentials quenched from the melt and DFT then relaxed. One cell's values scatter about the glass's. Springs kept the hot anions from pairing. So fast a quench leaves more disorder than a real glass has, and the composition may really crystallise or unmix. VASP then calculated the cells in r²SCAN+rVV10 at one k-point, without spin. A cell counts as relaxed if no force is over 0.15 eV/Å. A learned potential proposes how the ions follow a strain or a field, and directions in which it slides are pinned. That can leave one cell's modulus a fifth too high. The moduli are Voigt's averages, an upper bound. Neighbours are counted within 1.32 times the cation's usual distance to its three nearest anions, and their means are over the cations. The mean bond length averages each kind of bond's median. The formation energy is from the elements' crystals and molecules, whose runs had their own cutoff and k-meshes, with no correction. The electrons' responses are plain r²SCAN's. The spectrum is of independent electrons on a finer mesh, with the empty bands raised by HSE06's shift. Tauc's line is fitted where α is 30,000 to 200,000 per cm, and no gap is given where it ends well below the cells' lowest transitions. The index is at 633 nm, from ε∞ in a finite field, with that spectrum's dispersion.", "check_against_measurements": {"summary": "Against measurements on dense films and bulk glasses of oxides and oxynitrides, this method's mean error, and its root-mean-square error in a change, were: density 1% low and 5% (45 cases); Young's modulus 18% low and 21% (29 cases); index 1% high and 3% (34 cases); dielectric constant κ 3% low and 37% (76 cases); Tauc gap 13% low and 23% (31 cases, and 1 with no value). Over amorphous materials of all sorts, they were 1% high and 2% for 50 bond lengths, and 1% high and 13% for 53 coordination numbers. No formation energy or thermal conductivity was compared.", "properties": {"density": {"bar": "met", "least_change_taken_as_resolved": "12%"}, "Young's modulus": {"bar": "missed, with an error in a change of 21% (23% among films), against a bar of 11% and 64% for predicting no change", "least_change_taken_as_resolved": "26%"}, "refractive index": {"bar": "missed, with an error in a change of 4.1% among films, against a bar of 3.5% and 19% for predicting no change", "least_change_taken_as_resolved": "7%"}, "dielectric constant κ": {"bar": "missed, with an error in a change of 37% (45% among films), against a bar of 15% and 90% for predicting no change", "least_change_taken_as_resolved": "45%"}, "Tauc gap": {"bar": "missed, with an error in a change of 23%, against a bar of 9% and 39% for predicting no change", "least_change_taken_as_resolved": "26%"}, "mean bond length": {"bar": "missed, with an error in a change of 2.7% among films, against a bar of 2% and 22% for predicting no change", "least_change_taken_as_resolved": "4%"}, "mean coordination number": {"bar": "missed, with an error in a change of 13% (15% among films), against a bar of 10% and 69% for predicting no change", "least_change_taken_as_resolved": "17%"}}}, "atoms_in_the_cell": {"Al": 31, "B": 9, "O": 60}, "density_g_per_cm3": 2.995, "youngs_modulus_gpa": 156.836, "mean_coordination": 4.45, "mean_bond_length_angstrom": 1.762, "formation_energy_ev_per_atom": -3.046, "static_dielectric_constant": 7.053, "refractive_index": 1.646, "tauc_gap_ev": 5.978, "bulk_modulus_gpa": 119.827, "shear_modulus_gpa": 61.175, "electronic_dielectric_constant": 2.672, "hse06_gap_between_levels_at_gamma_ev": 5.882, "failures": [], "structure_from_the_learned_potential": {"cubic_cell_side_angstrom": 10.195, "positions_angstrom": {"Al": [[7.008, 2.008, 3.81], [9.626, 3.701, 6.15], [0.061, 6.706, 4.724], [4.735, 9.462, 6.539], [5.394, 6.681, 3.029], [5.445, 8.193, 0.42], [7.662, 0.353, 9.634], [4.024, 2.102, 2.896], [6.667, 5.478, 0.844], [0.272, 2.189, 8.297], [2.402, 0.299, 7.833], [6.78, 3.859, 6.355], [7.84, 5.717, 4.213], [3.985, 7.273, 7.927], [8.512, 8.011, 0.837], [5.293, 9.416, 3.36], [5.817, 1.167, 1.194], [0.759, 5.662, 1.808], [7.871, 8.817, 4.185], [9.713, 3.657, 3.429], [8.732, 0.498, 2.459], [5.232, 1.805, 8.347], [2.068, 2.653, 5.553], [0.306, 2.512, 0.729], [1.853, 5.045, 6.788], [6.415, 6.673, 6.759], [7.815, 3.514, 9.091], [3.63, 5.691, 0.276], [3.259, 2.86, 9.833], [7.628, 1.073, 6.804], [1.209, 6.68, 9.089]], "B": [[1.454, 0.923, 2.472], [5.187, 4.559, 8.508], [7.869, 8.899, 7.108], [3.119, 0.568, 5.048], [0.602, 9.374, 4.042], [3.706, 4.839, 4.483], [0.135, 9.422, 9.171], [9.324, 5.618, 10.011], [2.965, 4.479, 2.381]], "O": [[9.92, 5.667, 3.309], [6.23, 4.412, 9.549], [8.631, 2.212, 3.158], [3.846, 4.454, 9.092], [0.984, 8.162, 4.501], [7.729, 7.611, 7.418], [9.286, 2.509, 9.6], [8.341, 8.858, 2.295], [5.28, 5.838, 7.857], [6.995, 7.235, 0.331], [2.406, 6.37, 7.777], [0.245, 0.981, 1.736], [7.638, 1.082, 1.069], [2.167, 0.764, 6.08], [6.908, 0.223, 3.609], [6.996, 5.743, 2.689], [0.378, 5.521, 6.008], [1.219, 3.35, 7.129], [8.574, 7.23, 4.765], [5.128, 7.82, 6.634], [4.907, 8.178, 2.098], [0.636, 3.074, 4.674], [4.859, 2.063, 10.177], [9.319, 1.957, 6.864], [6.616, 5.431, 5.552], [2.382, 1.824, 2.131], [0.797, 8.315, 8.897], [4.584, 0.479, 2.32], [5.416, 3.479, 7.508], [4.345, 5.972, 4.328], [4.186, 7.335, 9.683], [6.047, 9.797, 10.138], [3.396, 1.671, 8.293], [4.974, 5.746, 1.422], [0.733, 0.384, 8.569], [8.551, 4.175, 4.749], [8.095, 9.918, 8.014], [6.195, 8.02, 4.113], [2.217, 5.501, 2.791], [6.903, 2.28, 5.557], [5.666, 0.585, 7.106], [1.627, 0.008, 3.491], [8.186, 4.13, 7.416], [10.106, 5.497, 8.934], [4.055, 9.757, 4.898], [5.793, 2.536, 2.647], [9.648, 6.635, 0.767], [7.723, 9.542, 5.892], [9.537, 9.882, 4.031], [8.313, 4.804, 0.182], [3.013, 4.345, 5.607], [1.912, 6.189, 0.407], [3.403, 1.822, 4.573], [1.514, 2.608, 9.676], [3.379, 9.088, 7.672], [3.712, 3.887, 3.396], [9.229, 9.414, 10.044], [3.111, 4.008, 1.126], [7.075, 1.859, 8.655], [0.221, 3.89, 1.763]]}}, "structure_relaxed_by_dft": {"cubic_cell_side_angstrom": 10.164, "positions_angstrom": {"Al": [[7.005, 2.015, 3.792], [9.611, 3.685, 6.147], [0.089, 6.684, 4.747], [4.655, 9.46, 6.434], [5.372, 6.667, 3.023], [5.422, 8.171, 0.418], [7.645, 0.361, 9.607], [4.046, 2.122, 2.919], [6.638, 5.453, 0.847], [0.264, 2.168, 8.282], [2.366, 0.301, 7.744], [6.774, 3.857, 6.32], [7.836, 5.704, 4.197], [3.971, 7.283, 7.885], [8.487, 7.986, 0.844], [5.247, 9.391, 3.359], [5.797, 1.166, 1.17], [0.767, 5.647, 1.81], [7.85, 8.791, 4.173], [9.707, 3.651, 3.435], [8.713, 0.495, 2.462], [5.196, 1.794, 8.27], [2.081, 2.607, 5.564], [0.303, 2.481, 0.747], [1.87, 5.005, 6.794], [6.389, 6.668, 6.723], [7.779, 3.49, 9.067], [3.611, 5.685, 0.258], [3.242, 2.854, 9.786], [7.596, 1.061, 6.777], [1.183, 6.656, 9.041]], "B": [[1.498, 0.963, 2.521], [5.162, 4.553, 8.458], [7.875, 8.86, 7.085], [2.887, 0.467, 4.812], [0.623, 9.365, 4.147], [3.713, 4.832, 4.495], [0.097, 9.383, 9.107], [9.291, 5.564, 10.007], [2.982, 4.485, 2.374]], "O": [[9.914, 5.654, 3.322], [6.2, 4.404, 9.512], [8.632, 2.208, 3.144], [3.813, 4.443, 9.042], [1.021, 8.158, 4.578], [7.728, 7.568, 7.388], [9.244, 2.466, 9.591], [8.344, 8.828, 2.312], [5.252, 5.838, 7.816], [6.972, 7.211, 0.337], [2.4, 6.358, 7.752], [0.296, 0.939, 1.789], [7.621, 1.084, 1.076], [2.061, 0.719, 6.011], [6.898, 0.231, 3.601], [6.974, 5.725, 2.684], [0.39, 5.495, 6.019], [1.214, 3.329, 7.13], [8.576, 7.219, 4.745], [5.133, 7.843, 6.617], [4.873, 8.162, 2.09], [0.655, 3.06, 4.674], [4.825, 2.037, 10.108], [9.286, 1.945, 6.85], [6.604, 5.426, 5.522], [2.41, 1.837, 2.136], [0.676, 8.247, 8.766], [4.577, 0.499, 2.311], [5.402, 3.473, 7.459], [4.322, 5.983, 4.335], [4.169, 7.33, 9.644], [6.036, 9.769, 10.118], [3.364, 1.68, 8.197], [4.948, 5.743, 1.414], [0.727, 0.373, 8.543], [8.538, 4.163, 4.747], [8.081, 9.882, 8.001], [6.185, 8.002, 4.095], [2.23, 5.511, 2.782], [6.896, 2.276, 5.534], [5.641, 0.569, 7.04], [1.714, 0.099, 3.651], [8.163, 4.123, 7.403], [10.081, 5.429, 8.935], [3.955, 9.667, 4.796], [5.798, 2.547, 2.628], [9.608, 6.599, 0.787], [7.745, 9.513, 5.869], [9.551, 9.875, 4.038], [8.275, 4.753, 0.211], [3.02, 4.317, 5.61], [1.898, 6.2, 0.4], [3.364, 1.783, 4.547], [1.506, 2.571, 9.666], [3.332, 9.054, 7.611], [3.733, 3.896, 3.395], [9.205, 9.398, 10.041], [3.108, 4.005, 1.116], [7.038, 1.846, 8.616], [0.239, 3.871, 1.768]]}}, "run_times": ["melt and quench on the learned potential PET-MAD-S 1.6 (with VASP's single points, to correct its pressure), 5 runs (100 atoms): 5,990 to 9,045 s each on 4 vCPUs (AMD EPYC).", "r²SCAN+rVV10 relaxation in VASP, 6 runs (100 atoms): 188 to 607 s each on 16 vCPUs (AMD EPYC, Intel Xeon).", "r²SCAN response to a field in VASP, 4 runs (100 atoms): 382 to 872 s each on 16 vCPUs (AMD EPYC, Intel Xeon).", "r²SCAN+rVV10 force constants in VASP, 4 runs (100 atoms): 361 to 614 s each on 16 vCPUs (AMD EPYC, Intel Xeon).", "r²SCAN+rVV10 elastic constants in VASP, 6 runs (100 atoms): 512 to 1,619 s each on 16 vCPUs (AMD EPYC).", "HSE06 levels in VASP, 4 runs (100 atoms): 66 to 149 s each on 16 vCPUs (AMD EPYC, Intel Xeon).", "r²SCAN optical spectrum in VASP, 4 runs (100 atoms): 263 to 579 s each on 16 vCPUs (AMD EPYC).", "melt and quench on the learned potential PET-MAD-S 1.6 (100 atoms): 7,659 s on 4 vCPUs (AMD EPYC)."]}